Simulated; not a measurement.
{"subject": "Segregation of Zn in place of Ti to the (131) twin boundary of TiSi2 (C54)", "series": ["Guests in place of Ti at the (131) twin boundary of TiSi2 (C54), in which the guest changes", "Zn in place of Ti at the grain boundaries of TiSi2 (C54), in which the boundary changes"], "method": "Plane-wave PAW r²SCAN, at a cutoff of 360 eV, with no spin–orbit coupling, zero-point energy or entropy. The periodic cell has 144 sites and one guest for every 0.73 nm² of the boundary, 8.3 Å from its images. Its size is fixed, and its second boundary, whose atoms are held, is 13.7 Å away. The learned potential PET-MAD proposed forms at the boundary from 48 starts. r²SCAN relaxed 6 of those forms, mostly the likeliest to be lowest. The perfect crystal, in a cell of 96 sites, was searched likewise. Throughout, the perfect crystal included, the guest replaces one Ti atom. It may prefer another sort of site, which isn't compared here. A guest beside a vacancy wasn't tried, and a large one may lie lower there. Relaxations ran to 0.015 eV/Å, looser than the program's default, on 5 k-points with a Gaussian smearing of 0.25 eV. Each energy is a single point on 27 k-points, at a smearing of 0.15 eV, with a search for lower electronic states, extrapolated to no smearing. In those the program solves a few k-points and interpolates to the rest, which isn't its default, and the search's trials take a coarser mesh. The other cells' meshes are about as dense. The other methods are such single points on r²SCAN's lowest structures, scaled to their own volume of TiSi2: PBEsol (330 eV, lengths × 0.996) and RPBE (330 eV, lengths × 1.0114). Neighbours are an element's atoms up to 1.25 times as far as its nearest. A segregation energy is a form's energy less that of the guest's lowest form in the perfect crystal, so a negative one means that the boundary binds it. Whether the guest would dissolve or precipitate isn't tested.", "known_errors": "In our tests on 6 cases in conducting compounds, twice the area moved the lowest segregation energy by 0.03 eV on average (3% of the mean size, and at most 0.05 eV), and the change in the work of separation by 0.02 eV on average (2% of the mean size, and at most 0.03 eV). Harder searches on other potentials found a form over 0.05 eV lower, in the bulk or at the boundary, in 1 of 20 random cases, and on the faces in 1 of 20. The wider cells were of NiAl, RuAl and TiN, the searches were in those, ZrN and TaN, and neither had a silicide or an antisite.", "lab_check": "Too few measurements could be compared to pass or fail our segregation energies in conducting compounds. Against the only one, a loosely measured free energy in NiAl, r²SCAN bound the guest too strongly, by 438% of the measured size.", "clean_boundary": {"method": "r²SCAN", "crystal": "C54", "disorientation_deg": 66.71, "energy_J_m2": 0.543, "excess_volume_A": -0.03, "work_of_separation_J_m2": 3.09, "roomiest_hole_radius_A": 1.89, "roomiest_hole_radius_in_the_bulk_A": 1.74, "repeat_in_coincidence_cells": 1, "found_by": "A search of 1,175 trials on interatomic potentials, ranked by the learned PET-MAD, varied the grains' slide, the boundary's number of atoms and its repeat, at the crystal's composition. r²SCAN relaxed the lowest candidates, and this is the lowest of those that ended soundly, or the simplest that ties with it."}, "in_the_perfect_crystal": [{"form": "in place of Ti", "r²SCAN": {"site_without_the_guest": {"neighbours": "10 Si at a mean 2.67 Å and 4 Ti at a mean 3.19 Å", "Voronoi_volume_A3": 14.0}, "guest_to_neighbours_A": {"Si": [2.6, 2.6, 2.6, 2.6, 2.85, 2.85, 2.85, 2.86, 2.91, 2.91], "Ti": [3.19, 3.19, 3.2, 3.2]}, "guest_Voronoi_volume_A3": 15.3, "largest_move_of_the_host_A": 0.13, "guest_Bader_charge_e": 0.28}}], "at_the_boundary": [{"form": "in place of Ti, 1.8 Å from the plane (the roomiest site)", "such_places_per_nm2": 2.74, "r²SCAN": {"site_without_the_guest": {"neighbours": "10 Si at a mean 2.68 Å and 4 Ti at a mean 3.33 Å", "Voronoi_volume_A3": 14.3}, "guest_off_that_site_A": 0.5, "guest_to_neighbours_A": {"Si": [2.49, 2.49, 2.57, 2.61, 2.66, 2.66, 2.66, 3.06, 3.08, 3.11], "Ti": [2.87, 2.95, 3.42]}, "guest_Voronoi_volume_A3": 14.5, "largest_move_of_the_host_A": 0.21, "guest_Bader_charge_e": 0.2, "segregation_energy_eV": -0.67}}, {"form": "in place of Ti, 1.0 Å from the plane", "such_places_per_nm2": 2.74, "r²SCAN": {"site_without_the_guest": {"neighbours": "9 Si at a mean 2.63 Å and 5 Ti at a mean 3.28 Å", "Voronoi_volume_A3": 14.2}, "guest_to_neighbours_A": {"Si": [2.49, 2.59, 2.59, 2.62, 2.7, 2.72, 2.72, 2.74, 2.8], "Ti": [2.96, 3.13, 3.2, 3.24]}, "guest_Voronoi_volume_A3": 14.4, "largest_move_of_the_host_A": 0.27, "guest_Bader_charge_e": 0.16, "segregation_energy_eV": -0.56}}, {"form": "in place of Ti, 0.4 Å from the plane", "such_places_per_nm2": 2.74, "r²SCAN": {"site_without_the_guest": {"neighbours": "10 Si at a mean 2.65 Å and 4 Ti at a mean 3.20 Å", "Voronoi_volume_A3": 14.0}, "guest_off_that_site_A": 0.33, "guest_to_neighbours_A": {"Si": [2.53, 2.64, 2.68, 2.71, 2.76, 2.8, 2.82, 2.88, 3.0, 3.02], "Ti": [2.93, 3.04, 3.1, 3.47]}, "guest_Voronoi_volume_A3": 15.4, "largest_move_of_the_host_A": 0.35, "guest_Bader_charge_e": 0.26, "segregation_energy_eV": -0.15}}, {"form": "in place of Ti, 1.3 Å from the plane", "such_places_per_nm2": 2.74, "r²SCAN": {"site_without_the_guest": {"neighbours": "9 Si at a mean 2.62 Å and 5 Ti at a mean 3.17 Å", "Voronoi_volume_A3": 14.0}, "guest_to_neighbours_A": {"Si": [2.5, 2.56, 2.6, 2.71, 2.72, 2.74, 2.8, 2.9, 2.9], "Ti": [2.98, 3.02, 3.04, 3.05, 3.64]}, "guest_Voronoi_volume_A3": 14.8, "largest_move_of_the_host_A": 0.31, "guest_Bader_charge_e": 0.23, "segregation_energy_eV": -0.14}}, {"form": "in place of Ti, 2.6 Å from the plane", "such_places_per_nm2": 2.74, "r²SCAN": {"site_without_the_guest": {"neighbours": "10 Si at a mean 2.67 Å and 4 Ti at a mean 3.19 Å", "Voronoi_volume_A3": 14.1}, "guest_to_neighbours_A": {"Si": [2.55, 2.56, 2.57, 2.7, 2.73, 2.76, 2.76, 2.89, 2.89, 3.02], "Ti": [3.02, 3.11, 3.22, 3.36]}, "guest_Voronoi_volume_A3": 14.9, "largest_move_of_the_host_A": 0.14, "guest_Bader_charge_e": 0.3, "segregation_energy_eV": 0.04}}, {"form": "in place of Ti, 3.6 Å from the plane (the tightest site)", "such_places_per_nm2": 2.74, "r²SCAN": {"site_without_the_guest": {"neighbours": "10 Si at a mean 2.66 Å and 4 Ti at a mean 3.22 Å", "Voronoi_volume_A3": 13.9}, "guest_off_that_site_A": 0.37, "guest_to_neighbours_A": {"Si": [2.5, 2.55, 2.62, 2.67, 2.67, 2.68, 2.72, 2.88, 2.97, 3.0], "Ti": [2.94, 2.99, 3.44, 3.58]}, "guest_Voronoi_volume_A3": 14.6, "largest_move_of_the_host_A": 0.19, "guest_Bader_charge_e": 0.28, "segregation_energy_eV": 0.26}}], "lowest_form": {"segregation_energy_eV": {"r²SCAN": -0.67, "PBEsol": -0.67, "RPBE": -0.63}, "agreement": "The methods agree on the sign. In r²SCAN, PBEsol and RPBE the boundary binds the guest. They span 0.04 eV, or 6% of the largest."}, "cohesion": {"method": "The cell is parted at the weakest cut that was found for the clean boundary (others may be as weak) by 13 Å of vacuum, with a dipole correction, and relaxed. The change in the work of separation is the guest's energy on the faces less that in its lowest form at the boundary (Rice and Wang's measure), so a positive one strengthens it and a negative one embrittles it. This is ideal brittle parting, with no plasticity, and it matters only as far as the guest gathers there. r²SCAN relaxed 2 of the potential's forms on the faces.", "lab_check": "Too few measurements could be compared to pass or fail our changes to cohesion in conducting compounds. r²SCAN had the right sign for 0 of 2 guests that mechanical tests find to strengthen NiAl's boundaries, or for 2 of 2 with the guest left where the cut finds it. No other compound was checked.", "with_the_guest_in_its_lowest_form_on_or_just_under_either_face": {"form": "in place of Ti, 0.4 Å beneath the outermost plane of a face that ends in Si and Ti, though open to the vacuum", "r²SCAN": {"site_without_the_guest": {"neighbours": "7 Si at a mean 2.67 Å and 2 Ti at a mean 3.12 Å"}, "guest_off_that_site_A": 0.34, "guest_to_neighbours_A": {"Si": [2.51, 2.56, 2.59, 2.59, 2.64, 2.78, 3.09], "Ti": [2.86, 3.02]}, "largest_move_of_the_host_A": 0.23, "guest_Bader_charge_e": 0.11, "change_in_work_function_eV": 0.21, "segregation_energy_eV": -2.54}, "change_in_work_of_separation_eV_per_guest": {"r²SCAN": -1.87, "PBEsol": -1.82, "RPBE": -1.72}, "at_this_coverage": {"r²SCAN": {"J_m2": -0.41, "percent_of_the_clean_work": -13.3}}, "agreement": "The methods agree on the sign. In r²SCAN, PBEsol and RPBE it lowers the work of separation of the boundary. They span 0.15 eV, or 8% of the largest."}, "with_the_guest_left_where_that_cut_finds_it": {"form": "in place of Ti, 0.7 Å beneath the outermost plane of a face that ends in Si and Ti, though open to the vacuum", "r²SCAN": {"site_without_the_guest": {"neighbours": "8 Si at a mean 2.61 Å and 3 Ti at a mean 3.19 Å"}, "guest_to_neighbours_A": {"Si": [2.55, 2.58, 2.63, 2.65, 2.68, 2.71, 2.77, 2.78], "Ti": [3.01, 3.07, 3.31]}, "largest_move_of_the_host_A": 0.25, "guest_Bader_charge_e": 0.21, "change_in_work_function_eV": 0.04, "segregation_energy_eV": -1.2}, "change_in_work_of_separation_eV_per_guest": {"r²SCAN": -0.53, "PBEsol": -0.53, "RPBE": -0.51}, "at_this_coverage": {"r²SCAN": {"J_m2": -0.12, "percent_of_the_clean_work": -3.8}}, "agreement": "The methods agree on the sign. In r²SCAN, PBEsol and RPBE it lowers the work of this parting, which isn't the easiest. They span 0.02 eV, or 4% of the largest."}}, "structure": {"about": "The lowest form at the boundary, relaxed in r²SCAN, in Å, from the guest outwards. The boundary is normal to z.", "cell": [[6.264, 7.484, 0.0], [-3.506, 7.484, 0.0], [0.0, 0.0, 27.433]], "atoms": "Zn 0.00 0.00 0.00; Si -2.24 0.68 0.85; Si 1.35 1.53 -1.43; Si 0.04 -1.47 -2.11; Si -1.24 -2.12 0.89; Si 2.45 0.65 0.80; Si 1.23 -2.30 0.53; Si -1.23 1.17 -2.05; Ti -2.38 -0.98 -1.28; Ti 2.47 -0.97 -1.31; Si -1.14 2.81 0.34; Si -0.18 1.65 2.60; Si 1.12 -0.96 2.73; Ti 1.29 3.03 0.95; Si -1.41 -1.18 3.22; Si 1.31 0.05 -3.58; Si -1.23 -3.46 -1.31; Si -3.59 1.52 -1.37; Ti 2.34 1.22 3.28; Si 0.16 4.05 -1.34; Ti -2.57 1.21 3.28; Si 3.76 1.17 -1.87; Si -3.69 -2.28 0.53; Ti -1.11 -0.38 -4.23; Ti 0.15 2.52 -3.62; Ti 1.21 -3.84 -1.95; Ti -0.06 -4.46 0.92; Si -3.81 -0.97 2.73; Ti -0.05 0.12 4.88; Ti 2.60 3.66 -1.91; Si 3.51 -1.20 3.27; Ti -2.60 -3.38 2.69; Si -2.40 -2.50 -3.66; Si -3.55 0.02 -3.59; Ti -1.20 4.14 2.68; Si 2.49 -2.48 -3.67; Si 0.05 -2.86 -4.20; Si -0.13 -3.83 3.40; Si 1.24 3.68 3.42; Si -2.29 2.11 -4.28; Si 2.60 2.12 -4.24; Si -2.51 -4.80 0.38; Si 0.17 5.43 0.87; Si 1.13 -2.33 4.91; Ti 3.77 -0.35 -4.18; Si -1.24 2.59 4.98; Si 0.16 0.98 -5.96; Si 1.20 2.25 5.50; Si 2.40 -0.29 5.59; Si -2.48 -0.28 5.58; Ti 1.31 -1.49 -5.93; Ti -1.23 -4.99 -3.63; Ti -1.32 -2.76 5.50; Si 1.43 4.67 -4.15; Si -1.52 -5.78 2.67; Si 1.43 6.15 -1.91; Si -3.77 -2.35 4.95; Si 3.64 2.59 5.02; Si -1.13 -1.89 -6.51; Si -2.28 0.64 -6.46; Si -1.01 3.51 -5.90; Si 2.60 0.65 -6.44; Ti -3.57 -1.49 -5.92; Ti 0.05 4.71 5.54; Ti 1.43 3.13 -6.46; Ti -1.28 -7.28 0.45; Si -0.06 -1.42 7.27; Si -1.21 1.10 7.24; Si -2.39 -3.97 -5.89; Si -0.17 -5.23 5.51; Ti 0.05 -4.37 -6.48; Ti 1.23 0.71 7.82; Si 0.13 -0.51 -8.17; Si 3.67 1.10 7.25; Ti 1.12 -3.90 7.26; Si 2.38 -1.76 7.79; Si -2.50 -1.77 7.78; Ti 2.49 3.57 7.27; Si 0.05 3.19 7.85; Ti -1.03 1.99 -8.22; Si 0.25 5.61 -6.49; Ti -3.65 0.71 7.82; Si 1.33 -3.04 -8.23; Si -1.22 -6.51 -5.95; Ti -1.43 -7.37 4.93; Si 1.41 1.56 -8.79; Si -1.33 -4.29 7.84; Ti -2.30 -0.91 -8.84; Ti 2.58 -0.90 -8.83; Ti 3.86 1.98 -8.22; Si -1.10 -3.38 -8.73; Si 1.32 6.06 7.30; Si -3.48 1.55 -8.80; Ti -1.23 -0.42 9.53; Si 0.28 4.11 -8.72; Si 2.71 4.44 -8.22; Si -0.05 -2.89 9.48; Si -2.39 2.06 9.57; Si 2.50 2.06 9.57; Si 0.06 1.71 10.07; Ti 3.66 -0.42 9.54; Si 1.22 -0.81 10.14; Si -0.97 0.38 -10.53; Si 1.33 4.59 9.49; Ti 0.19 -2.01 -10.49; Si -3.67 -0.81 10.14; Si 1.52 6.98 -8.16; Ti -2.49 -3.29 10.10; Si -2.23 3.00 -10.33; Ti -1.11 4.20 10.11; Si 2.66 3.00 -10.33; Si 1.43 0.18 -11.00; Si 3.92 0.38 -10.53; Ti 0.23 2.57 -11.04; Si -3.46 0.19 -11.00; Si -2.21 -2.52 -11.05; Si 2.67 -2.52 -11.05; Si -1.32 -5.77 10.07; Ti 1.57 5.48 -10.49; Si -1.20 -1.93 11.83; Si -2.40 0.59 11.80; Si 2.49 0.58 11.80; Ti -1.15 -4.91 -11.04; Ti 1.33 3.07 11.80; Ti 0.05 0.21 12.42; Ti -0.05 -4.42 11.79; Si 1.25 -2.29 12.33; Si -1.12 2.68 12.39; Si -1.13 1.30 -12.88; Si -3.63 -2.29 12.32; Si -0.01 -1.44 -12.99; Si 0.18 5.55 11.83; Si 1.34 1.50 -13.20; Ti 1.24 -3.81 -12.79; Si 3.75 1.30 -12.88; Ti -2.44 -0.96 -13.26; Ti 2.44 -0.96 -13.26; Si -2.49 -4.80 12.39; Ti 2.62 3.67 -12.79; Si -3.55 1.50 -13.20; Si -1.22 -3.50 -13.33; Si 0.16 3.98 -13.33; Si 1.37 6.04 -12.99; Ti -1.33 -7.28 12.42"}, "run_times": ["relaxations with the learned potential PET-MAD, which propose the guest's sites, 3 runs (96 to 144 atoms): 70 to 202 s each on 16 vCPUs (AMD EPYC, Intel Xeon).", "r²SCAN relaxation, 14 runs (96 to 144 atoms): 70 to 383 s each on 8 vCPUs (AMD EPYC, AMD EPYC 9755, Intel Xeon 6975P-C).", "r²SCAN single point, with a search for lower electronic states, in the DFT code, 2 runs (96 atoms): 284 to 332 s each on 8 vCPUs (AMD EPYC).", "PBEsol stresses of the perfect crystal, for its lattice, in the DFT code (6 atoms): 76 s on 16 vCPUs (AMD EPYC).", "PBEsol single point, with a search for lower electronic states, in the DFT code, 2 runs (96 atoms): 169 to 220 s each on 8 vCPUs (AMD EPYC).", "RPBE stresses of the perfect crystal, for its lattice, in the DFT code (6 atoms): 59 s on 16 vCPUs (AMD EPYC).", "RPBE single point, with a search for lower electronic states, in the DFT code, 2 runs (96 atoms): 164 to 188 s each on 8 vCPUs (Intel Xeon).", "r²SCAN single point, with a search for lower electronic states, in the DFT code, 2 runs (144 atoms): 28 to 53 s each on one H200.", "r²SCAN single point, with a search for lower electronic states, in the DFT code, 8 runs (144 atoms): 296 to 1,263 s each on 16 vCPUs (AMD EPYC, Intel Xeon).", "PBEsol single point, with a search for lower electronic states, in the DFT code, 3 runs (144 atoms): 217 to 380 s each on 16 vCPUs (AMD EPYC, Intel Xeon).", "PBEsol single point, with a search for lower electronic states, in the DFT code (144 atoms): 16 s on one H200.", "RPBE single point, with a search for lower electronic states, in the DFT code, 3 runs (144 atoms): 225 to 464 s each on 16 vCPUs (AMD EPYC, AMD EPYC 9755, Intel Xeon).", "RPBE single point, with a search for lower electronic states, in the DFT code, 2 runs (144 atoms): 17 to 21 s each on one H200.", "PBEsol single point, with a search for lower electronic states, in the DFT code (144 atoms): 26 s on one H100."]}